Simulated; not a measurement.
{"formula": "Mg12Zn6Ga", "space_group": "R-3", "property": "relaxed structure and formation energy", "method": {"name": "r²SCAN", "program": "dft", "known_error": "On alloys and other crystals with few anions or none in our tests, it missed measured formation enthalpies by 0.05 eV per atom and volumes by 1.5% on average. Its competing phases and elements may have used any of our builds. Put on one zero, their energies agreed within 0.13 meV per atom in nine of ten, but about one magnetic run in fifty ended in another state."}, "notes": ["A learned potential took the relaxation's first steps, and DFT finished it. No distortion of lower symmetry was looked for, except any that an order of spins or orbitals brings, so the crystal may be unstable against one.", "The hull is built from a list of measured and predicted phases of these elements, in the same method. Most of those were relaxed by a learned potential and then loosely by DFT, which in a few left the potential's cell as it was.", "The states at the Fermi level are averaged over about 0.1 eV.", "A label such as Mg1 counts that element's sites, in the structure's order.", "The formation energy is relative to hcp Mg, hcp Zn and α-Ga.", "Our list of phases has no other structure of this formula, so none was compared."], "structure": {"cell": {"a": 12.956, "c": 7.36}, "sites": [["Mg", "18f", 0.0071, 0.1383, 0.665], ["Mg", "18f", 0.0657, 0.5626, 0.6715], ["Zn", "18f", 0.0322, 0.2804, 0.3307], ["Ga", "3a", 0, 0, 0]], "relaxed_in": "r²SCAN", "before_relaxation": {"source": "a calculated one from the Alexandria database", "space_group": "R-3", "cell": {"a": 13.093, "c": 7.427}, "sites": [["Mg", "18f", 0.0079, 0.1387, 0.6654], ["Mg", "18f", 0.066, 0.5627, 0.671], ["Zn", "18f", 0.0309, 0.2788, 0.3301], ["Ga", "3a", 0, 0, 0]]}}, "values": {"formation_energy_eV_per_atom": -0.019, "energy_above_hull_meV_per_atom": 85, "cohesive_energy_eV_per_atom": 1.71, "band_gap_eV": 0.0, "states_at_fermi_level_per_eV_per_atom": 0.34, "unenhanced_sommerfeld_coefficient_mJ_per_K2_per_mol_of_atoms": 0.8, "density_g_per_cm3": 3.51, "volume_Å3_per_atom": 18.77, "magnetic_order": "none", "dimensions_of_bonding": 3, "is_polar": false, "nearest_neighbours_Å": {"Mg–Zn": 2.88, "Mg–Ga": 3.02}, "neighbours": {"Mg1": "4 Zn at 2.88 to 3.09 Å, 7 Mg at 2.93 to 3.13 Å and 1 Ga at 3.02 Å [cuboctahedron]", "Mg2": "5 Zn at 2.88 to 2.99 Å, 6 Mg at 2.93 to 3.13 Å and 1 Ga at 3.03 Å [cuboctahedron]", "Zn": "9 Mg at 2.88 to 3.09 Å and 3 Zn (2 at 2.97 and 1 at 3.04 Å) [cuboctahedron]", "Ga": "12 Mg (6 at 3.02 and 6 at 3.03 Å) [cuboctahedron]"}, "lowest_mixture_of_other_formulas": [{"formula": "MgZn2", "space_group": "P6_3/mmc", "share_of_atoms": 0.474, "formation_energy_eV_per_atom": -0.165, "structure_is_from": "the Materials Project"}, {"formula": "Mg", "share_of_atoms": 0.342}, {"formula": "Mg5Ga2", "space_group": "Ibam", "share_of_atoms": 0.184, "formation_energy_eV_per_atom": -0.142, "structure_is_from": "the Materials Project"}], "energy_above_that_mixture_meV_per_atom": 85}, "notes_on_the_results": {"notes": ["No lower state came from starting with parallel spins."]}, "run_times": {"relaxation_and_ground_state": ["The learned potential PET-MAD, first guess at the structure, which DFT may not use (19 atoms): 13 s on 4 vCPUs (AMD EPYC).", "r²SCAN single point, 2 runs (19 atoms): 14 s (112 k-points, light settings) and 23 s (3×3×3 k-mesh, spin-polarised) on 4 vCPUs (Intel Xeon).", "r²SCAN single point, 3 runs (19 atoms): from 10 s (256 k-points) to 15 s (112 k-points, spin-polarised, light settings) on 16 vCPUs (Intel Xeon), summing to 36 s.", "r²SCAN relaxation, 2 runs (19 atoms): 11 s (5×5×5 k-mesh, 5 steps) and 48 s (256 k-points, 4 steps) on 16 vCPUs (Intel Xeon).", "r²SCAN single point with band energies (19 atoms, 135 k-points, bands at 112 k-points): 13 s on 16 vCPUs (AMD EPYC).", "Together these used 32 vCPU-minutes."]}}